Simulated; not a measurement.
{"formula": "HfZr3Pt2", "space_group": "P4mm", "property": "orbital make-up of the electronic states", "method": {"name": "r²SCAN, with Löwdin's projections of the states", "program": "our DFT code", "known_error": "In our tests on 61 crystals, our DFT code and VASP agreed within 0.05 eV on a centre and 1 point on a share nine times in ten, but another choice of orbitals often changes a share by 10 to 60% of itself, and typically moves a centre by 0.1 eV, or by 0.3 for an early metal's d and 0.7 for a metal's p."}, "notes": ["Our DFT code projects the states on free atoms' orbitals, made orthogonal by Löwdin's method, and our own script averages over energy, so counts and shares are approximate.", "A shell's centre is the mean energy of the middle 80% of its filled states, over all its element's atoms, and its marks are the means around their 10% and 90% points. Its count includes its share of the bonds, so a formally empty shell has one too.", "Energies are from the Fermi level, and states are counted down to −12 eV, or −17 for Hf 5d and Zr 4d. A shell may have gaps between its marks, so its centre is a mean and needn't be a level. Weight in a distant band can pull a mark far out, and the centre too.", "Densities of states are of both spins, and are converged to about 5%, except beside narrow peaks and in dips. Those at the Fermi level are averaged over about 0.1 eV, so beside a steep edge they take in its tail.", "The rest of the states lies in shells that aren't named, such as most elements' outer s, or in no orbital, as between the atoms. Most metals' empty p shells aren't projected on, so their neighbours' counts and shares take in part of that weight.", "These states are calculated without spin–orbit coupling, which would split Hf 5d and Pt 5d."], "values": {"filled_shells": {"Hf 5d": {"electrons_per_atom": 3.0, "centre_eV": -2.17, "lower_mark_eV": -5.0, "upper_mark_eV": -0.5}, "Zr 4d": {"electrons_per_atom": 3.0, "centre_eV": -1.99, "lower_mark_eV": -4.8, "upper_mark_eV": -0.5}, "Pt 5d": {"electrons_per_atom": 8.9, "centre_eV": -4.05, "lower_mark_eV": -5.0, "upper_mark_eV": -2.2}}, "states_at_the_fermi_level_per_eV_per_atom": 0.47, "mean_states_per_eV_per_atom_in_ranges_from_the_fermi_level": {"−1.5 to 0 eV": 0.92, "−0.3 to 0 eV": 0.56, "0 to 0.3 eV": 0.46, "0 to 1.5 eV": 0.94}, "shares_at_the_fermi_level_percent": {"Zr 4d": 51, "Hf 5d": 15, "Pt 5d": 14, "the rest": 20}, "states_at_the_fermi_level_per_eV_per_atom_of_its_element": {"Hf 5d": 0.43, "Zr 4d": 0.48, "Pt 5d": 0.2}}, "structure": {"cell": {"a": 3.355, "c": 10.535}, "sites": [["Hf", "1a", 0, 0, 0], ["Zr", "1a", 0, 0, 0.3104], ["Zr", "1b", 0.5, 0.5, 0.4998], ["Zr", "1b", 0.5, 0.5, 0.8138], ["Pt", "1a", 0, 0, 0.6549], ["Pt", "1b", 0.5, 0.5, 0.1511]], "relaxed_in": "r²SCAN", "starting_structure": "a calculated one from the Open Quantum Materials Database"}, "ground_state": {"method": "r²SCAN", "program": "our DFT code", "energy_above_hull_meV_per_atom": 49, "magnetic_order": "none"}, "notes_on_the_results": {"notes": ["Within 1.5 eV of the Fermi level the density of states, per eV and atom and averaged over about 0.1 eV, is highest (2.07) at −0.95 eV. It stays above half of that from −1.13 to −0.73 eV. Within 1.5 eV of the Fermi level it is lowest (0.46) at +0.20 eV."]}, "run_times": {"this_property": ["Our DFT code, r²SCAN single point with density of states (6 atoms, 484 k-points, 2,800-point k-mesh for the density of states): 83 s on 4 vCPUs (AMD EPYC)."]}}